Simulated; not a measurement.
{"formula": "Sc7C2Sb3", "space_group": "Cmmm", "property": "plasma frequency and Fermi velocity", "method": {"name": "r²SCAN", "program": "The DFT code and BoltzTraP2 26.3.1", "known_error": "In our tests on 28 metals, its plasma frequencies missed the measured ones by 13% in the median and were mostly too high, most of all in the magnets Fe and FeSn, at 1.7 and 2.6 times the measured."}, "notes": ["BoltzTraP2 interpolated the bands from 583 irreducible k-points. The sums over the Fermi surface are at 300 K, without spin–orbit coupling. The plasma frequency is Drude's, unscreened. All electrons are taken to have one mean free path λ, which isn't calculated. Correlations that make electrons heavier are left out.", "These are the figures of the magnetic order that is given, and can change much with that order.", "The remaining notes are on the crystal's structure and ground state.", "r²SCAN can give a metal moments that are too large, or that the real one lacks, and can choose the wrong order."], "values": {"plasma_frequency_eV": 2.52, "rms_fermi_velocity_1e5_m_per_s": 3.34, "resistivity_times_mean_free_path_1e-16_ohm_m2": 26.7, "lowest_plasma_frequency_eV": 1.42, "highest_plasma_frequency_eV": 2.99, "resistivity_times_mean_free_path_along_best_axis_1e-16_ohm_m2": 18.7, "resistivity_times_mean_free_path_along_worst_axis_1e-16_ohm_m2": 86.9}, "structure": {"cell": {"a": 4.497, "b": 23.415, "c": 4.443}, "sites": [["Sc", "2a", 0, 0, 0], ["Sc", "4i", 0, 0.197, 0], ["Sc", "4i", 0, 0.4036, 0], ["Sc", "4j", 0, 0.0972, 0.5], ["C", "4i", 0, 0.0967, 0], ["Sb", "2c", 0.5, 0, 0.5], ["Sb", "4j", 0, 0.3132, 0.5]], "relaxed_in": "r²SCAN", "starting_structure": "a calculated one from the Alexandria database"}, "ground_state": {"method": "r²SCAN", "program": "dft", "energy_above_hull_meV_per_atom": 56, "magnetic_order": "antiferromagnetic"}, "notes_on_the_results": {"notes": ["The plasma frequency is 2.99 eV along c, 2.84 along a and 1.42 along b, with a root mean square of 2.52. On their own k-mesh, these sums have 0.43 states per eV and atom at the Fermi level.", "The resistivity times λ is 18.7 × 10⁻¹⁶ Ω m² along c, 21.1 along a and 86.9 along b, with a harmonic mean of 26.7."]}, "run_times": {"this_property": ["r²SCAN single point with band energies, 8 runs (24 atoms, 216 k-points, spin-polarised): from 78 s (bands at 50 k-points) to 4.6 min (bands at 320 k-points) on 16 vCPUs (AMD EPYC), summing to 22 min.", "BoltzTraP2, band interpolation and Boltzmann transport, 4 runs (24 atoms): from 4 s (32 bands, 102 irreducible k-points) to 8 s (32 bands, 583 irreducible k-points) on 4 vCPUs (AMD EPYC), summing to 21 s.", "Together these used 5.8 vCPU-hours."]}}